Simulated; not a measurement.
{"formula": "MgIn2P2", "space_group": "P6_3/mmc", "property": "lattice thermal conductivity", "of": {"temperature_K": 600}, "method": {"name": "the phonons' Boltzmann equation with three-phonon, four-phonon and isotope scattering but none by electrons, and wave-like tunnelling between branches, on forces from r²SCAN", "program": "The DFT code, phono3py 4.13 and FourPhonon 1.3, with our own scripts for the force constants", "known_error": "In our tests near 300 K, some in PBEsol, crystals that were too anharmonic for this method or had imaginary modes came out at 0.3 to 4 times the measured value."}, "notes": ["The crystal is taken as perfectly ordered, and any mixing of its elements on one kind of site, as in a solid solution, would usually lower the conductivity, and greatly if their masses differ widely.", "In r²SCAN the crystal has no gap, or one of under 0.1 eV. Heat that electrons carry, which is most of a good metal's, is left out, and so is their scattering of phonons. In our test, InAs, InSb and black phosphorus, whose calculated gaps are under 0.1 eV, came within 13% of their measured conductivities. Cu, TiC and θ-TaN came within 15% of the lattice's part in published calculations that have that scattering, but W was 4 times as high. Al was about 2 to 3.5 times as high as published even without it. TiN, HfN, TaC and NbC, which were checked for their high values, were 4 to 9 times as high as published lattice parts.", "The supercells' electrons are smeared by 0.2 eV, which weakens any anomaly that comes from the Fermi surface.", "Wavevectors q are in the reciprocal axes of the conventional cell."], "caution": "Some of these results are doubtful; see the notes after them.", "values": {"conductivity_W_per_m_K": null}, "structure": {"cell": {"a": 3.933, "c": 17.026}, "sites": [["Mg", "2a", 0, 0, 0], ["In", "4f", "1/3", "2/3", 0.1677], ["P", "4f", "1/3", "2/3", 0.5929]], "relaxed_in": "r²SCAN", "starting_structure": "a guess, made by putting other elements into another crystal's structure, and relaxing or resizing it with learned potentials"}, "ground_state": {"method": "r²SCAN", "program": "dft", "energy_above_hull_meV_per_atom": 58, "magnetic_order": "none"}, "notes_on_the_results": {"notes": ["The conductivity isn't settled, since in displacements as large as thermal motion's at 600 K the cubic forces are 30.3% of the harmonic ones, and we trust force constants of the lattice at rest only up to 30%. The fitted force constants give no imaginary phonon.", "Its phonons' widths are on average 10.7% of their frequencies, where we trust this perturbation theory only up to 8%. The solution itself came to 1.31 W/(m K), as a mean over directions. That and the figures below may be far off, and count as no values. In our tests, crystals that were too anharmonic mostly came out at 0.4 to 0.9 times their measured conductivities, but CuI at 4 times. The force constants were fitted to the forces in 68 randomly displaced supercells, without the long-range forces of Born charges, which need a gap.", "By direction, the solution came to 1.21 W/(m K) in the plane of a and b, and 1.49 along c.", "The heat capacity is 1.78 MJ/(m³ K). In displacements as large as classical thermal motion's, the cubic forces are 30% of the harmonic ones. The strongest bonds set that figure, which says little of a loosely held atom. Over all the modes, most of which carry little heat, the phonons' widths are on average 10.7% of their frequencies. Four-phonon collisions make 16% of the scattering of those that carry the heat.", "Half of the heat is carried by phonons below 48 cm⁻¹, and nine tenths below 142, in a spectrum that reaches 320. Half is carried by free paths of over 8.3 nm, in modes that hold 1.0% of the heat capacity. Half is carried by phonons that are faster than 2.3 km/s, and half by those that live longer than 3.4 ps. These medians follow whichever modes still carry the heat, so more scattering can raise them.", "By frequency, in steps of 50 cm⁻¹ from zero, the shares of the heat are 52, 36, 3, 2, 2 and 5%. By branch, counted from the lowest at each wavevector, the first 6 carry 12, 19, 13, 9, 19 and 3%, and the other 24 together 26%.", "These are the 8 modes with the largest shares of the heat on this mesh of 867 wavevectors, each with its number of equivalent wavevectors, its frequency, speed and lifetime, and their joint share: branch 5 at q = (0, 0, 1/3), ×2, 35 cm⁻¹, 5.2 km/s, 31 ps, 7.6%; branch 5 at q = (1/17, 0, 1/3), ×12, 41 cm⁻¹, 4.6 km/s, 7.6 ps, 6.2%; branch 2 at q = (1/17, 0, 1/3), ×12, 26 cm⁻¹, 2.8 km/s, 18 ps, 5.8%; branch 3 at q = (1/17, 0, 0), ×6, 28 cm⁻¹, 4.7 km/s, 12 ps, 5.1%; branch 1 at q = (1/17, 0, 0), ×6, 13 cm⁻¹, 2.3 km/s, 26 ps, 2.7%; branch 2 at q = (1/17, 0, 0), ×6, 16 cm⁻¹, 2.7 km/s, 18 ps, 2.5%; branch 1 at q = (1/17, 0, 1/3), ×12, 22 cm⁻¹, 2.5 km/s, 7.9 ps, 1.9%; branch 2 at q = (1/17, 1/17, 1/3), ×12, 32 cm⁻¹, 2.5 km/s, 7.8 ps, 1.5%. The modes nearest Γ also stand for the longer waves that the mesh misses, so their shares, and those of the lowest frequencies, depend on the mesh. The four-phonon rates are sampled at random, so the lifetime and share of a mode that is scattered mostly that way can be far off.", "It would be 17% higher without four-phonon scattering, the same with one isotope of each element, and the same by relaxation times, which treat every collision as resisting the flow. Tunnelling between modes gives 18% of it, or 0.24 W/(m K), which is left out of the shares of the heat above. Our own correction for the longest sound waves, which phono3py's mesh samples poorly, gives 12% of the conductivity. In grains of 100 nm, whose walls scatter every phonon, it is 1.10 W/(m K), or 84% as much. That includes 0.24 W/(m K) of tunnelling, which was calculated again with the walls' scattering added to the modes' widths. Of the heat in those grains, tunnelling aside, half is carried below 58 cm⁻¹ and nine tenths below 174, and the lowest three branches carry 42%. With tunnelling, the conductivity within such a grain is 1.08 W/(m K) along a, 1.08 along b and 1.15 along c. Tunnelling isn't calculated again for the mean values without four-phonon scattering and with one isotope of each element, but is held at 0.24 W/(m K).", "By the fitted force constants, the lowest optical mode at Γ is 38 cm⁻¹, moving the atoms mostly perpendicular to c, with 73% of its kinetic energy on In, 16% on P and 11% on Mg; and the lowest mode of the waves that double the cell, at A, is 23 cm⁻¹, moving the atoms mostly perpendicular to c, with 73% of its kinetic energy on In and 19% on P. Under 40 cm⁻¹ the fit can be off by tens of cm⁻¹, and can hide a weak instability. A mode can be low because its atoms are heavy, so these shares needn't show which atom is held most loosely.", "At 600 K its phonons are strongly damped. Heat then also shifts their frequencies, which is left out, and can change the value by a third or more.", "A separate calculation of its harmonic spectrum, by frozen waves, found no imaginary mode at its own wavevectors."]}, "run_times": {"this_property": ["Drawing of randomly displaced supercells: 1 s on 4 vCPUs (Intel Xeon).", "r²SCAN single point, 72 runs: from 10 s (30 atoms, 32 k-points) to 40 s (50 atoms, 36 k-points) on 16 vCPUs, summing to 24 min.", "phono3py and FourPhonon, phonon Boltzmann transport with three-phonon scattering and randomly sampled four-phonon processes, after a fit of force constants to given forces (10 atoms, 867 three-phonon q-points): 2.6 min on 16 vCPUs (Intel Xeon).", "Together these used 7.2 vCPU-hours."]}}